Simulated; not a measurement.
{"series": "HF through sheets with a ten-atom hole (two fused rings) whose 8 rim atoms each carry one H", "what_changes": "the sheet", "about": "These values are gathered from the members' own records, and the series may have further members that aren't given here. A pair of members is compared in the methods that have both. The methods disagree on it if two put it in opposite orders, each by more than any stated margin, and it's otherwise too close to tell if one is within that margin. Signs are counted likewise. A percentage is null where the mean size is within the margin. Agreement between methods doesn't show that they're right.", "quantities": [{"quantity": "the highest saddle on the lowest way through that was found, over the free gas and the empty sheet (negative where it's no barrier to a molecule that comes from the gas), in eV", "methods_and_checks": ["Plane-wave PAW DFT in VASP 6.6.1, on a neutral, free-standing sheet. r²SCAN+rVV10 (in TaS₂ and NbS₂, rev-vdW-DF2) relaxed the minima and paths, which the learned potential PET-MAD-S 1.6 proposed, and the other functionals are single points at its structures. Energies are static, with no zero-point terms. This kind missed four of its five marks against measurements, in r²SCAN+rVV10, one of them only for want of two rates. The barriers out of bilayer silica's cage for Ar, Kr and Xe are 1% under, 11% over and 22% over those that we infer from release temperatures on Ru (Zhong et al., Adv. Funct. Mater. 29, 1806583), so their rise from Ar to Xe is 57% too steep. Ten wells on graphene are 19% deeper in all than values scaled from graphite's, and neon's twice as deep. Three wells' heights are within 4%. Of twelve measured limits on rates through perfect sheets, ten are met, and for two we have no rate. We found no measured barrier for a known vacancy, boundary or hole, so those are unchecked. The search can miss a lower path or minimum. Eight random cases were searched again, harder and from another seed: seven gave the same within 2 meV, and one a top 16% higher. In cells 1.8 times as large, three cases on graphene and h-BN had tops and wells within 7%. The other functionals are at the main one's lattice constant, so part of their spread is strain. In graphene and h-BN, RPBE gains about 0.8 eV for each Å by which the sheet's bonds lengthen in all, which can be most of a low barrier, and rev-vdW-DF2 a third of that. On the chalcogenides that turns the relaxations' noise into up to 0.01 eV, or all of helium's well. "], "members": [{"member": "graphene", "note": "In r²SCAN+rVV10 the top lies under the free gas, so it's a barrier only to a molecule that has settled in a well. At the top the sheet's bonds are 0.16 Å longer in all than when it is empty. By a fit across our cases, that alone lowers RPBE+D3(0)'s value by about 0.1 eV, as the sheet isn't at its own lattice constant, so the spread here isn't that of the fully relaxed methods.", "r²SCAN+rVV10": -0.027, "HSE06+D3(BJ)": 0.08, "rev-vdW-DF2": -0.01, "RPBE+D3(0)": -0.081}, {"member": "monolayer h-BN", "note": "In r²SCAN+rVV10 the top lies under the free gas, so it's a barrier only to a molecule that has settled in a well.", "r²SCAN+rVV10": -0.299, "HSE06+D3(BJ)": -0.201, "rev-vdW-DF2": -0.24, "RPBE+D3(0)": -0.243}], "agreement": {"margin": 0.05, "all methods": {"on_each_member's_sign": {"agree": 1, "disagree": 1}, "on_each_pair's_order": {"agree": 1, "disagree": 0}}, "HSE06+D3(BJ) against r²SCAN+rVV10": {"on_each_member's_sign": {"agree": 1, "disagree": 0, "too_close_to_tell": 1}, "on_each_pair's_order": {"agree": 1, "disagree": 0}, "mean_difference": 0.102, "mean_absolute_difference_as_percent_of_the_mean_size": 62.9, "mean_absolute_difference_in_changes_between_members_as_percent_of_their_mean_size": 3.3}, "rev-vdW-DF2 against r²SCAN+rVV10": {"on_each_member's_sign": {"agree": 1, "disagree": 0, "too_close_to_tell": 1}, "on_each_pair's_order": {"agree": 1, "disagree": 0}, "mean_difference": 0.038, "mean_absolute_difference_as_percent_of_the_mean_size": 23.3, "mean_absolute_difference_in_changes_between_members_as_percent_of_their_mean_size": 15.4}, "RPBE+D3(0) against r²SCAN+rVV10": {"on_each_member's_sign": {"agree": 1, "disagree": 0, "too_close_to_tell": 1}, "on_each_pair's_order": {"agree": 1, "disagree": 0}, "mean_difference": 0.001, "mean_absolute_difference_as_percent_of_the_mean_size": 33.7, "mean_absolute_difference_in_changes_between_members_as_percent_of_their_mean_size": 40.4}}}, {"quantity": "the lowest unbonded minimum that was found at the opening before any hump of the way through, from above, over the free gas and the empty sheet (negative where it binds), in eV", "methods_and_checks": ["Plane-wave PAW DFT in VASP 6.6.1, on a neutral, free-standing sheet. r²SCAN+rVV10 (in TaS₂ and NbS₂, rev-vdW-DF2) relaxed the minima and paths, which the learned potential PET-MAD-S 1.6 proposed, and the other functionals are single points at its structures. Energies are static, with no zero-point terms. This kind missed four of its five marks against measurements, in r²SCAN+rVV10, one of them only for want of two rates. The barriers out of bilayer silica's cage for Ar, Kr and Xe are 1% under, 11% over and 22% over those that we infer from release temperatures on Ru (Zhong et al., Adv. Funct. Mater. 29, 1806583), so their rise from Ar to Xe is 57% too steep. Ten wells on graphene are 19% deeper in all than values scaled from graphite's, and neon's twice as deep. Three wells' heights are within 4%. Of twelve measured limits on rates through perfect sheets, ten are met, and for two we have no rate. We found no measured barrier for a known vacancy, boundary or hole, so those are unchecked. The search can miss a lower path or minimum. Eight random cases were searched again, harder and from another seed: seven gave the same within 2 meV, and one a top 16% higher. In cells 1.8 times as large, three cases on graphene and h-BN had tops and wells within 7%. The other functionals are at the main one's lattice constant, so part of their spread is strain. In graphene and h-BN, RPBE gains about 0.8 eV for each Å by which the sheet's bonds lengthen in all, which can be most of a low barrier, and rev-vdW-DF2 a third of that. On the chalcogenides that turns the relaxations' noise into up to 0.01 eV, or all of helium's well. "], "members": [{"member": "graphene", "r²SCAN+rVV10": -0.274, "HSE06+D3(BJ)": -0.184, "rev-vdW-DF2": -0.257, "RPBE+D3(0)": -0.337}, {"member": "monolayer h-BN", "r²SCAN+rVV10": -0.35, "HSE06+D3(BJ)": -0.25, "rev-vdW-DF2": -0.31, "RPBE+D3(0)": -0.33}], "agreement": {"margin": 0.02, "all methods": {"on_each_member's_sign": {"agree": 2, "disagree": 0}, "on_each_pair's_order": {"agree": 0, "disagree": 0, "too_close_to_tell": 1}}, "HSE06+D3(BJ) against r²SCAN+rVV10": {"on_each_member's_sign": {"agree": 2, "disagree": 0}, "on_each_pair's_order": {"agree": 1, "disagree": 0}, "mean_difference": 0.095, "mean_absolute_difference_as_percent_of_the_mean_size": 30.4, "mean_absolute_difference_in_changes_between_members_as_percent_of_their_mean_size": 13.2}, "rev-vdW-DF2 against r²SCAN+rVV10": {"on_each_member's_sign": {"agree": 2, "disagree": 0}, "on_each_pair's_order": {"agree": 1, "disagree": 0}, "mean_difference": 0.0285, "mean_absolute_difference_as_percent_of_the_mean_size": 9.1, "mean_absolute_difference_in_changes_between_members_as_percent_of_their_mean_size": 30.3}, "RPBE+D3(0) against r²SCAN+rVV10": {"on_each_member's_sign": {"agree": 2, "disagree": 0}, "on_each_pair's_order": {"agree": 0, "disagree": 0, "too_close_to_tell": 1}, "mean_difference": -0.0215, "mean_absolute_difference_as_percent_of_the_mean_size": 13.3, "mean_absolute_difference_in_changes_between_members_as_percent_of_their_mean_size": 109.2}}}]}